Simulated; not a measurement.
{"title": "Dissociative adsorption, on bare α-quartz SiO₂(0001), closed by siloxane bridges: AlMe₂(OiPr) monomer dissociates at its bond to Me", "sort": "dissociative adsorption", "process": "Steps of this sort occur in chemical vapour and atomic layer deposition. These molecules and this surface are one of many combinations that were calculated for comparison, and need not be a working process.", "equation": "AlMe₂(OiPr) → AlMe(OiPr)* + Me*", "notation": "A star marks what is bound to the surface. Me is methyl and OiPr is isopropoxo. AlMe₂(OiPr) arrives as a monomer. Such compounds can form dimers or chains, and the energies leave out what it takes to part those.", "surface": "bare α-quartz SiO₂(0001), closed by siloxane bridges", "molecules": ["AlMe₂(OiPr), isopropoxodimethylaluminium (DMAI)"], "series": [{"series": "on several surfaces: AlMe₂(OiPr) monomer dissociates at its bond to Me", "what_changes": "the surface", "here": "bare α-quartz SiO₂(0001), closed by siloxane bridges"}, {"series": "on bare α-quartz SiO₂(0001), closed by siloxane bridges: a precursor of Al dissociates at its bond to Me", "what_changes": "the rest of the precursor", "here": "AlMe₂(OiPr) monomer"}], "method": {"slab": "The slab was cut from the bulk crystal, with five planes of Si. Its lowest layers are held at the bulk's places, and their cut bonds are capped with OH. Its top was annealed with the learned potential PET-MAD-S 1.6, and r²SCAN+rVV10 then chose among several forms. The cell has r²SCAN+rVV10's own lattice constants. Its highest filled level lies at its back. For this record DFT relaxed all but the 56 held atoms of the slab's 126 (Si₃₅H₁₄O₇₇), in a periodic cell of 12.88 by 12.88 Å at 120° (1.44 nm²) that is 25 Å high. Any DFT that went into making the slab beforehand, as for its lattice constants, was done in our DFT code, another plane-wave PAW code.", "dft": "Plane-wave PAW DFT in VASP 6.6.1, with a cutoff of 500 eV, the Γ point alone, Gaussian smearing of 0.01 eV and a dipole correction. Each gas is one molecule in a box, at the same cutoff. The PAW datasets are VASP's Al, C_GW_new, H_GW, O_GW_new and Si, whose projectors are applied in real space on slabs. Structures were converged on r²SCAN+rVV10's own forces, to 0.03 eV/Å unless a doubt says otherwise, by our optimiser, in which a learned potential only chooses the next point. Each energy is then a single point from a fresh start, with its total moment held at a whole number. Where a closed shell on a slab had orbitals that polarise easily, or a narrow gap, a start with opposed moments was tried too, and a triplet if that won, if the gap was narrow or, in r²SCAN+rVV10, if one atom had filled and empty levels close together. A molecule with a small gap was tried at other total moments. Other methods began from r²SCAN+rVV10's moments, and on a slab kept an open shell's total. The lowest state is given, and that search can miss a lower one. The values in HSE06-D3(BJ), rev-vdW-DF2 and RPBE are such single points on r²SCAN+rVV10's structures, and not those methods' own minima or saddles. RPBE has no dispersion term, so can put a state that dispersion binds, as it does a large adsorbed molecule, far too high. Short launches in RPBE start each run, seed its spins, and print the charges of r²SCAN+rVV10's orbitals, which they then hold still. Their energies and forces, of which VASP can warn, aren't used.", "search": "Paths were searched with the potential PET-MAD (PET-MAD-S 1.6, learned from r²SCAN without spin), with D3(BJ) added. From 4 choices of reacting atoms it relaxed 224 poses with the bonds half made, tried to climb from 36 of them to saddles, and drove the bonds from 20 other starts, and found 5 paths, repeats included. A second learned potential made 176 further searches for saddles and relaxed 200 poses of the adsorbed gas. The path that is given began as the second potential's proposal. 4 of the lowest paths were then tried in DFT. The record gives one that runs downhill from the gas if there is one, and otherwise the lowest, preferring those without side reactions. Each saddle has a negative curvature in DFT, and was followed down on both sides. A lower path, or another reaction altogether, may exist. Any barrier between the gas and the path's start wasn't searched for in DFT.", "clusters": "A value “on a cluster” is the slab's in HSE06-D3(BJ), plus the named method's less HSE06-D3(BJ)'s on C5H23AlO11Si5, which is cut from each structure around the reacting atoms, with H on its 10 cut bonds. A gas is its own cluster. Those runs are PySCF's, all-electron and scalar-relativistic (X2C), with density fitting and no counterpoise correction. The functionals are in x2c-TZVPPall with added diffuse functions, and the VV10 and rVV10 terms are evaluated on densities that were converged without them. Whatever the cluster leaves out, such as most of a molecule's binding by dispersion, stays the hybrid's. In six other cases, ωB97M-V's values on a cluster lay a mean 0.07 eV (6%) from its values on the whole slab in our DFT code, mostly binding more, and 0.19 eV (25%) for one adsorption."}, "known_errors": ["This sort of step missed our check against measurements. Against 2 measured activation energies of water's and methanol's sticking on Si(001), with zero-point terms added, r²SCAN+rVV10 was off by 0.45 eV on average (123% of their mean size), and too low in each. On the same structures the error was 0.27 eV (74%) in HSE06-D3(BJ), 0.33 eV (92%) in rev-vdW-DF2, 0.15 eV (40%) in RPBE. An apparent activation energy of sticking is only a rough measure of the saddle's energy from the gas. No precursor was checked. These checks, and any counts of repeated searches, are from calculations in our DFT code, another code. On our DFT code's structures for 81 cases, VASP's barriers and energies differed from that code's by a mean 0.016 eV in r²SCAN+rVV10 (1.4% of their mean size), by 0.009 eV or less in HSE06-D3(BJ) and RPBE (under 1%), and by 0.031 eV in rev-vdW-DF2 (3%). In the 38 quickest of 64 cases that were repeated whole, r²SCAN+rVV10's values differed by a median 0.013 eV (1%). But three of those searches ended with another path or site, and had values up to fourfold, or 1.5 eV, apart.", "In 97 random steps of this kind, searched with one potential, a second search with twice the tries found a path more than 0.1 eV lower, or one with no barrier, in 16, where barriers averaged 0.9 eV. Three slower ones hadn't ended, and neither search can find a mechanism that wasn't among its routes.", "In our DFT code, a finer k-mesh moved barriers and reaction energies by under 0.01 eV on average (under 1%), and by 0.17 eV at most.", "Energies are electronic ones, extrapolated to no smearing, with no zero-point, thermal or entropy terms and no spin–orbit coupling. They hold for this slab and coverage, and the slab's size wasn't varied for this case."], "doubts": ["This face is a dense and perfect network, which holds both Si atoms of an opened bridge close together. So a high energy here is probably mostly strain, and says little about an amorphous film's siloxane bridges.", "Some of these results are doubtful; see the notes after them."], "reacting_bonds": {"site_and_mechanism": "with the molecule's Al brought to an O atom bonded to two Si, and its C to a Si atom bonded to four O, across the bond between those", "bonds_to_form": ["Al127–O81", "C128–Si69"], "bonds_to_break": ["Al127–C128", "O81–Si69"]}, "outcome": "Two saddles were found on the path.", "values": [{"quantity": "barrier", "definition": "The energy of saddle 2 less that of the adsorbed complex. It's the path's largest rise from a minimum to a later saddle. The path itself starts 0.51 eV above the latter, and no barrier between those two was calculated.", "eV": null, "withheld_because": ["The ligand is on a five-fold Si before the top saddle, which only cuts an Si–O bond, so this is probably a further reaction's value."]}, {"quantity": "saddle's energy from the gas", "definition": "The energy of saddle 2 less that of the reactants apart. It's negative where the saddle lies below the gas's level.", "eV": null, "withheld_because": ["The ligand is on a five-fold Si before the top saddle, which only cuts an Si–O bond, so this is probably a further reaction's value."]}, {"quantity": "reverse barrier", "definition": "The energy of saddle 1 less that of intermediate 1. It's the largest such rise on the way back from the path's end. In HSE06-D3(BJ), another of the path's saddles or minima gives a larger value, which is the one given.", "eV": null, "withheld_because": ["The ligand is on a five-fold Si before the top saddle, which only cuts an Si–O bond, so this is probably a further reaction's value."]}, {"quantity": "largest rise", "definition": "Each method's own largest rise from one state to a later one, between the reactants and the products, among the states that it calculated. In r²SCAN+rVV10 it's from the adsorbed complex to saddle 2.", "eV": null, "withheld_because": ["The ligand is on a five-fold Si before the top saddle, which only cuts an Si–O bond, so this is probably a further reaction's value."]}, {"quantity": "adsorption energy", "definition": "The energy of the adsorbed complex less that of the reactants apart. It's negative where the gas binds, before it reacts. Only places near the reacting sites were searched.", "eV": {"r²SCAN+rVV10": -1.09, "HSE06-D3(BJ)": -1.11, "rev-vdW-DF2": -0.96, "RPBE": 0.54, "ωB97M-V on a cluster": -1.16}, "agreement": "The slab's 3 methods with dispersion agree on the sign, and span 0.15 eV, or 14% of r²SCAN+rVV10's value. RPBE, without dispersion, has the opposite sign to r²SCAN+rVV10."}, {"quantity": "reaction energy", "definition": "The energy of the path's end less that of the reactants apart. It's negative where the step releases energy. The product is the minimum in which this path ends, and may not be the lowest.", "eV": null, "withheld_because": ["The ligand is on a five-fold Si before the top saddle, which only cuts an Si–O bond, so this is probably a further reaction's value."]}], "notes": ["No rate is given, since the barrier or the vibrations that were calculated don't support one.", "HSE06-D3(BJ)'s exact exchange is on VASP's coarser grid (PRECFOCK = Fast). "], "states": {"about": "All of these are r²SCAN+rVV10's, unless a key names another method. An atom's number is its place in the cell, and a bonded neighbour is any atom within about 1.3 times the sum of the covalent radii, which at a saddle can be a mere contact. Energies count from the surface before the step, with any arriving gas far away. An imaginary wavenumber is from DFT's curvature along a direction that the optimiser's model gave, so its size is roughly a lower limit. A slab's gap and edges are those of the whole thin slab at its k-points, surface states and underside included, so they aren't the material's own. Where a molecule has no bound empty level, its LUMO is a state of its box. The dipole is the whole cell's, and is positive where its positive end is on top. Bader's charges are from VASP's smooth valence density, in basins that critic2 found, and in tests lay up to 0.23 e from those of our DFT code (about 6% of Si's, and 10% of H's). ", "in_order": [{"state": "the surface before the step", "is": "a minimum", "lengths_Å": {"O81–Si69": 1.61}, "bonded_neighbours_Å": {"Si69": "O76 1.60, O125 1.61, O81 1.61, O60 1.62", "O81": "Si69 1.61, Si88 1.61"}, "bader_charges_e": {"Si69": 3.24, "O81": -1.61}, "gap_eV": {"r²SCAN+rVV10": 6.52, "HSE06-D3(BJ)": 7.71}, "band_edges_from_the_vacuum_eV": {"r²SCAN+rVV10": {"highest_filled": -8.78, "lowest_empty": -2.26}, "HSE06-D3(BJ)": {"highest_filled": -9.71, "lowest_empty": -2.0}}, "dipole_e_Å": -0.36}, {"state": "the arriving gas", "is": "a molecule of AlC₅H₁₃O", "lengths_Å": {"Al127–C128": 1.94}, "bonded_neighbours_Å": {"Al127": "O139 1.70, C128 1.94, C132 1.95", "C128": "H130 1.09, H131 1.10, H129 1.10, Al127 1.94"}, "bader_charges_e": {"Al127": 2.29, "C128": -0.65}, "homo_lumo_gap_eV": {"r²SCAN+rVV10": 5.95, "HSE06-D3(BJ)": 6.39}}, {"state": "the adsorbed complex", "is": "a minimum off the path, the lowest that was found with the gas whole, which may lie at another site", "energy_eV": -1.09, "lengths_Å": {"Al127–C128": 1.95, "Al127–O81": 1.96, "O139–Si69": 1.87}, "bonded_neighbours_Å": {"Si69": "O125 1.63, O76 1.63, O81 1.71, O60 1.72, O139 1.87", "O81": "Si88 1.65, Si69 1.71, Al127 1.96", "Al127": "O139 1.81, O81 1.96, C132 1.94, C128 1.95", "C128": "H130 1.09, H131 1.10, H129 1.10, Al127 1.95"}, "bader_charges_e": {"Si69": 3.26, "O81": -1.66, "Al127": 2.34, "C128": -0.72, "O139": -1.43, "sum over the atoms from the gas": 0.07}, "gap_eV": {"r²SCAN+rVV10": 4.55, "HSE06-D3(BJ)": 5.44}, "dipole_e_Å": 0.0, "other_bonds_since_the_reactants": "Si69–O139 formed"}, {"state": "the path's start", "is": "a minimum", "energy_eV": -0.57, "lengths_Å": {"Al127–O81": 2.19, "C128–Si69": 3.41, "Al127–C128": 1.96, "O81–Si69": 1.65}}, {"state": "saddle 1", "is": "a saddle", "energy_eV": 0.6, "lengths_Å": {"Al127–O81": 1.86, "C128–Si69": 1.93, "Al127–C128": 2.55, "O81–Si69": 1.82}, "angles_deg": {"C128–Al127–O81": 69, "Si69–O81–Al127": 115, "Al127–C128–Si69": 87, "O81–Si69–C128": 86}, "bonded_neighbours_Å": {"Si69": "O76 1.65, O125 1.66, O60 1.77, O81 1.82, C128 1.93", "O81": "Si88 1.66, Si69 1.82, Al127 1.86", "Al127": "O139 1.70, O81 1.86, C132 1.94, C128 2.55", "C128": "H130 1.09, H131 1.10, H129 1.11, Si69 1.93, Al127 2.55"}, "bader_charges_e": {"Si69": 3.19, "O81": -1.67, "Al127": 2.4, "C128": -0.67, "sum over the atoms from the gas": 0.18}, "gap_eV": {"r²SCAN+rVV10": 4.87, "HSE06-D3(BJ)": 5.94}, "dipole_e_Å": 0.08}, {"state": "intermediate 1", "is": "a minimum", "energy_eV": 0.56, "lengths_Å": {"Al127–O81": 1.88, "C128–Si69": 1.9, "Al127–C128": 2.93, "O81–Si69": 1.85}, "bonded_neighbours_Å": {"Si69": "O76 1.65, O125 1.66, O60 1.79, O81 1.85, C128 1.90", "O81": "Si88 1.66, Si69 1.85, Al127 1.88", "Al127": "O139 1.69, O81 1.88, O74 2.08, C132 1.94", "C128": "H130 1.09, H131 1.10, H129 1.10, Si69 1.90"}, "bader_charges_e": {"Si69": 3.17, "O81": -1.67, "Al127": 2.41, "C128": -0.64, "sum over the atoms from the gas": 0.2}, "gap_eV": {"r²SCAN+rVV10": 4.72, "HSE06-D3(BJ)": 5.79}, "dipole_e_Å": -0.08, "other_bonds_since_the_reactants": "O74–Al127 formed"}, {"state": "saddle 2", "is": "a saddle", "energy_eV": 1.54, "lengths_Å": {"Al127–O81": 1.87, "C128–Si69": 1.85, "Al127–C128": 2.73, "O81–Si69": 2.83}, "angles_deg": {"C128–Al127–O81": 69, "Si69–O81–Al127": 105, "Al127–C128–Si69": 109, "O81–Si69–C128": 67}, "bonded_neighbours_Å": {"Si69": "O125 1.62, O76 1.63, O60 1.64, C128 1.85", "O81": "Si88 1.63, Si67 2.07, Al127 1.87", "Al127": "O139 1.70, O81 1.87, O74 1.91, C132 1.95", "C128": "H131 1.09, H129 1.10, H130 1.10, Si69 1.85"}, "bader_charges_e": {"Si69": 3.12, "O81": -1.64, "Al127": 2.42, "C128": -0.71, "sum over the atoms from the gas": 0.24}, "gap_eV": {"r²SCAN+rVV10": 4.77, "HSE06-D3(BJ)": 5.83}, "dipole_e_Å": 0.02, "other_bonds_since_the_reactants": "Si67–O81 and O74–Al127 formed"}, {"state": "the path's end", "is": "a minimum", "energy_eV": 1.5, "lengths_Å": {"Al127–O81": 1.96, "C128–Si69": 1.84, "Al127–C128": 2.73, "O81–Si69": 3.0}, "bonded_neighbours_Å": {"Si69": "O125 1.61, O76 1.63, O60 1.63, C128 1.84", "O81": "Si88 1.66, Si67 1.82, Al127 1.96", "Al127": "O139 1.69, O74 1.88, O81 1.96, C132 1.94", "C128": "H131 1.09, H129 1.10, H130 1.10, Si69 1.84"}, "bader_charges_e": {"Si69": 3.12, "O81": -1.66, "Al127": 2.42, "C128": -0.74, "sum over the atoms from the gas": 0.24}, "gap_eV": {"r²SCAN+rVV10": 4.83, "HSE06-D3(BJ)": 5.87}, "dipole_e_Å": 0.07, "other_bonds_since_the_reactants": "Si67–O81 and O74–Al127 formed"}]}, "structures": {"about": "Positions in Å of the reacting groups and the atoms that hold them, with the vacuum along +z. The slab is periodic in its plane, so two bonded atoms may be printed a cell apart. The minima and saddles are r²SCAN+rVV10's."}, "notes_on_the_results": {"doubts": ["The path's start lies 0.51 eV above the adsorbed complex. No path up to it was converged, so a higher saddle may lie there. Or a much easier way may start from that complex.", "Another proposed path, which might be lower, came to nothing in DFT. It reacted in another way first."]}, "run_times": ["search for the step's paths with the learned potential PET-MAD and D3(BJ) (146 atoms): 8,982 s on 16 vCPUs (AMD EPYC).", "first guesses at the step's saddles with the learned potential PET-MAD and D3(BJ) (146 atoms): 979 s on 16 vCPUs (AMD EPYC).", "searches for saddles and their ends with a learned potential, and not DFT, 3 runs (146 atoms): 47 to 672 s each on one shared H100.", "relaxations with a learned potential, and not DFT, 2 runs (146 atoms): 35 to 100 s each on one shared H100.", "checks of the proposed structures with the learned potential PET-MAD and D3(BJ) (146 atoms): 252 s on 8 vCPUs (Intel Xeon).", "search for the lowest product with the learned potential PET-MAD and D3(BJ) (146 atoms): 393 s on 16 vCPUs (AMD EPYC).", "single points of a molecule or a capped cluster in HSE06-D3(BJ), ωB97M-V, r²SCAN+rVV10, in a triple-zeta basis, in PySCF (25 atoms): 229 s on 16 vCPUs (AMD EPYC).", "single points of a molecule or a capped cluster in HSE06-D3(BJ), ωB97M-V, r²SCAN+rVV10, in a triple-zeta basis, in PySCF (20 atoms): 137 s on 8 vCPUs (Intel Xeon).", "single points of a molecule or a capped cluster in HSE06-D3(BJ), ωB97M-V, r²SCAN+rVV10, in a triple-zeta basis, in PySCF, 5 runs (45 atoms): 494 to 734 s each on 32 vCPUs (AMD EPYC, Intel Xeon)."]}